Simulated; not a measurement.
{"formula": "AgInGa2Cl8", "space_group": "P-3", "property": "spin–orbit splittings at the band edges", "method": {"name": "r²SCAN with spin–orbit coupling", "program": "dft", "known_error": "In our tests on 11 semiconductors with no atom heavier than tellurium, r²SCAN's split-off energies were typically 5% under the measured ones (in Carrier and Wei, arXiv:cond-mat/0403409), while its gaps are usually too narrow, and its spin splittings have had only one test against measurement (Sakano et al., arXiv:1205.3005)."}, "notes": ["The bands, and so the gap, were made self-consistent with spin–orbit coupling, with no atom moved.", "The crystal has an inversion, which with time reversal keeps every level twofold, so no band's spins are split.", "The remaining notes are on the crystal's structure and ground state.", "r²SCAN+rVV10 puts Cu's and Ag's filled d levels too high, so such a compound's gap is typically 1 to 2 eV too narrow, and can close."], "structure": {"cell": {"a": 6.28, "c": 9.135}, "sites": [["Ag", "1a", 0, 0, 0], ["In", "1b", 0, 0, 0.5], ["Ga", "2d", "1/3", "2/3", 0.2561], ["Cl", "2d", "1/3", "2/3", 0.4949], ["Cl", "6g", -0.0016, 0.3388, 0.1834]], "relaxed_in": "r²SCAN+rVV10", "starting_structure": "a calculated one from the Alexandria database"}, "values": {"r²SCAN_gap_without_the_coupling_eV": 3.67, "r²SCAN_gap_with_the_coupling_eV": 3.65, "valence_top_at": "M", "conduction_bottom_at": "Γ", "valence_spin_splitting_meV": 0, "valence_spin_splitting_coefficient_α_eV_Å": 0, "conduction_spin_splitting_meV": 0, "conduction_spin_splitting_coefficient_α_eV_Å": 0}, "ground_state": {"method": "r²SCAN+rVV10", "program": "dft", "energy_above_hull_meV_per_atom": 17, "magnetic_order": "none"}, "notes_on_the_results": {"notes": ["Without the coupling, neither edge is a threefold level that lies clear of the other bands, so no split-off energy is given."]}, "run_times": {"this_property": ["r²SCAN single point, 2 runs (12 atoms): 9 s (36 k-points) and 20 s (150 k-points) on 4 vCPUs (Intel Xeon).", "r²SCAN single point with band energies, 2 runs (12 atoms, 36 k-points): 12 s (bands at 10 k-points) and 20 s (bands at 39 k-points) on 4 vCPUs (Intel Xeon).", "r²SCAN+SOC single point with band energies (12 atoms, 36 k-points, with a search for the band edges over many further k-points): 16 s on 16 vCPUs (Intel Xeon).", "Together these used 8.3 vCPU-minutes."]}}